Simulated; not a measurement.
{"formula": "Mn2Pt9Zn", "space_group": "P4/mmm", "property": "Bader charges", "method": {"name": "r²SCAN, with Bader's analysis of the density", "program": "our DFT code", "known_error": "In our tests on over 100 crystals, our DFT code's and VASP's mean charges of an element differed by 0.01 e in the median, and by about 0.3 e at most, in perchlorates, where our DFT code's match a calculation with all the electrons."}, "notes": ["Sites are numbered by element in the order of the structure's list, and are given only where an element's atoms differ by 0.05 e or more.", "A Bader charge is not an oxidation state: in a salt it's usually smaller, and in an alloy it also counts how the atoms share the space.", "Our own script averages the atoms' charges, and gives any maximum of the density on a bond between two like atoms of a non-metal or metalloid to those atoms.", "Electrons between the atoms, as in an electride, count as an atom's unless the density has a maximum there.", "The values leave out spin–orbit coupling.", "The remaining notes are on the crystal's structure and ground state.", "r²SCAN can give a metal moments that are too large, or that the real one lacks, and can choose the wrong order."], "structure": {"cell": {"a": 3.908, "c": 11.688}, "sites": [["Mn", "2g", 0, 0, 0.3319], ["Pt", "1c", 0.5, 0.5, 0], ["Pt", "2e", 0, 0.5, 0.5], ["Pt", "2h", 0.5, 0.5, 0.3327], ["Pt", "4i", 0, 0.5, 0.1659], ["Zn", "1a", 0, 0, 0]], "relaxed_in": "r²SCAN", "starting_structure": "a calculated one from the Alexandria database"}, "values": {"mean_charges_e": {"Mn": 1.13, "Pt": -0.34, "Zn": 0.8}, "charges_of_unlike_sites_e": {"Pt1": -0.27, "Pt2": -0.37, "Pt3": -0.37, "Pt4": -0.32}, "mean_basin_volumes_Å3": {"Mn": 9.5, "Pt": 16.6, "Zn": 9.8}}, "ground_state": {"method": "r²SCAN", "program": "our DFT code", "energy_above_hull_meV_per_atom": 0, "magnetic_order": "ferromagnetic"}, "run_times": {"this_property": ["Our DFT code, r²SCAN single point with Bader charges (12 atoms, 648 k-points, spin-polarised): 43 s on 16 vCPUs (AMD EPYC)."]}}